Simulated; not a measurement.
{"formula": "PdTiSe4", "space_group": "P2/m", "property": "band gap", "method": {"name": "HSE06, without phonons or spin–orbit coupling", "program": "dft", "known_error": "In our tests HSE06 closed several narrow gaps, of up to 0.3 eV, and an optical one of 0.75 eV. A zero can also be false where the real crystal has a lower symmetry."}, "notes": ["The calculation keeps the crystal's symmetry, so it could miss a gap that needs orbitals or charges to order, or atoms to pair."], "structure": {"cell": {"a": 6.114, "b": 3.628, "c": 5.873, "beta": 90.91}, "sites": [["Pd", "1a", 0, 0, 0], ["Ti", "1e", 0.5, 0.5, 0], ["Se", "2m", 0.3326, 0, 0.7428], ["Se", "2n", 0.1633, 0.5, 0.2468]], "relaxed_in": "r²SCAN+rVV10", "starting_structure": "a calculated one from the Alexandria database"}, "values": {"band_gap_eV": 0.0}, "ground_state": {"method": "r²SCAN+rVV10", "program": "dft", "energy_above_hull_meV_per_atom": 65, "band_gap_eV": 0.0, "magnetic_order": "none"}, "notes_on_the_results": {"notes": ["The valence and conduction bands overlap, by at least 0.17 eV."]}, "run_times": {"this_property": ["HSE06 single point with band energies (6 atoms, 128 k-points, bands at 4 k-points): 19 s on 16 vCPUs (AMD EPYC).", "HSE06 single point (6 atoms, 128 k-points): 17 s on 16 vCPUs (AMD EPYC).", "Together these used 9.6 vCPU-minutes."]}}